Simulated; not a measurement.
{"formula": "ErTiSi", "space_group": "P4/nmm", "property": "plasma frequency and Fermi velocity", "method": {"name": "r²SCAN", "program": "Our DFT code and BoltzTraP2 26.3.1", "known_error": "In our tests on 28 metals, its plasma frequencies missed the measured ones by 13% in the median and were mostly too high, most of all in the magnets Fe and FeSn, at 1.7 and 2.6 times the measured."}, "notes": ["BoltzTraP2 interpolated the bands from 405 irreducible k-points. The sums over the Fermi surface are at 300 K, without spin–orbit coupling. The plasma frequency is Drude's, unscreened. All electrons are taken to have one mean free path λ, which isn't calculated. Correlations that make electrons heavier are left out.", "These are the figures of the magnetic order that is given, and can change much with that order.", "The remaining notes are on the crystal's structure and ground state.", "Er is calculated as trivalent, with its 4f electrons held in the core, so their moment and levels are left out. Its PAW file is pslibrary's, regenerated with an added f projector that was set by agreement with VASP.", "r²SCAN can give a metal moments that are too large, or that the real one lacks, and can choose the wrong order."], "values": {"plasma_frequency_eV": 2.85, "rms_fermi_velocity_1e5_m_per_s": 3.94, "resistivity_times_mean_free_path_1e-16_ohm_m2": 24.6, "lowest_plasma_frequency_eV": 1.75, "highest_plasma_frequency_eV": 3.26, "resistivity_times_mean_free_path_along_best_axis_1e-16_ohm_m2": 19.0, "resistivity_times_mean_free_path_along_worst_axis_1e-16_ohm_m2": 61.6, "spin_polarisation_of_current_percent": -8}, "structure": {"origin_choice": 2, "cell": {"a": 3.993, "c": 7.561}, "sites": [["Er", "2c", 0.25, 0.25, 0.3481], ["Ti", "2a", 0.75, 0.25, 0], ["Si", "2c", 0.25, 0.25, 0.7588]], "relaxed_in": "r²SCAN", "starting_structure": "a calculated one from the Materials Project"}, "ground_state": {"method": "r²SCAN", "program": "our DFT code", "energy_above_hull_meV_per_atom": 0, "magnetic_order_without_4f_moments": "ferromagnetic"}, "notes_on_the_results": {"notes": ["The plasma frequency is 3.26 eV in the ab plane and 1.75 along c, with a root mean square of 2.85.", "The resistivity times λ is 19.0 × 10⁻¹⁶ Ω m² in the ab plane and 61.6 along c, with a harmonic mean of 24.6.", "The mean plasma frequency is 1.93 eV for the majority spin and 2.10 eV for the minority spin, which add in squares. In these sums the two spins have 0.14 and 0.26 states per eV and atom, with root-mean-square velocities of 4.46 and 3.61 × 10⁵ m/s. With one relaxation time, the current's spin polarisation is 8%, in favour of the minority spin."]}, "run_times": {"this_property": ["Our DFT code, r²SCAN single point with band energies, 5 runs (6 atoms, 784 k-points, spin-polarised): from 12 s (bands at 72 k-points) to 15 s (bands at 320 k-points) on 16 vCPUs (AMD EPYC), summing to 68 s.", "BoltzTraP2, band interpolation and Boltzmann transport, 3 runs (6 atoms): from 7 s (9 bands, 168 irreducible k-points) to 10 s (11 bands, 72 irreducible k-points) on 4 vCPUs (AMD EPYC), summing to 26 s.", "Together these used 20 vCPU-minutes."]}}